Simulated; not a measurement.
{"formula": "NbHSe2", "space_group": "R3m", "property": "spin–orbit splittings at the band edges", "method": {"name": "r²SCAN with spin–orbit coupling", "program": "dft", "known_error": "In our tests on 11 semiconductors with no atom heavier than tellurium, r²SCAN's split-off energies were typically 5% under the measured ones (in Carrier and Wei, arXiv:cond-mat/0403409), while its gaps are usually too narrow, and its spin splittings have had only one test against measurement (Sakano et al., arXiv:1205.3005)."}, "notes": ["The bands, and so the gap, were made self-consistent with spin–orbit coupling, with no atom moved.", "Coordinates of k are in the reciprocal axes of the conventional cell.", "The remaining notes are on the crystal's structure and ground state.", "The gap in r²SCAN+rVV10 is typically 20 to 30% too narrow, by our tests."], "values": {"r²SCAN_gap_without_the_coupling_eV": 1.57, "r²SCAN_gap_with_the_coupling_eV": 1.54, "valence_top_at": "near k = (0.02, 0.05, 1.47)", "conduction_bottom_at": "near k = (0.19, 0.18, 0.01)", "valence_spin_splitting_meV": 2, "conduction_spin_splitting_meV": 12}, "structure": {"cell": {"a": 3.424, "c": 20.055}, "sites": [["Nb", "3a", 0, 0, 0], ["H", "3a", 0, 0, 0.3331], ["Se", "3a", 0, 0, 0.5792], ["Se", "3a", 0, 0, 0.754]], "relaxed_in": "r²SCAN+rVV10", "starting_structure": "a calculated one from the Alexandria database"}, "ground_state": {"method": "r²SCAN+rVV10", "program": "dft", "energy_above_hull_meV_per_atom": 0, "magnetic_order": "none"}, "notes_on_the_results": {"notes": ["Without the coupling, neither edge is a threefold level that lies clear of the other bands, so no split-off energy is given.", "Spins at the valence edge: the band's two branches lie 2.1 meV apart. The edge lies 0.133 Å⁻¹ from the zone-boundary point k = (0, 0, 1.5), where time reversal makes them meet, and 49 meV higher than the band there. That is more than the splitting, so the edge has been moved by something else, and no linear coefficient describes it.", "Spins at the conduction edge: the band's two branches lie 12 meV apart. The edge is a valley away from the k-points at which time reversal makes them meet, so it has no linear coefficient."]}, "run_times": {"this_property": ["r²SCAN single point, 2 runs (4 atoms): 5 s (196 k-points) and 7 s (578 k-points) on 4 vCPUs (Intel Xeon).", "r²SCAN single point with band energies, 2 runs (4 atoms, 196 k-points): 8 s (bands at 89 k-points) and 10 s (bands at 43 k-points) on 4 vCPUs (Intel Xeon).", "r²SCAN+SOC single point with band energies (4 atoms, 196 k-points, with a search for the band edges over many further k-points): 18 s on 4 vCPUs (Intel Xeon).", "Together these used 3.2 vCPU-minutes."]}}